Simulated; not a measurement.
{"formula": "Sr2PdAu3Al4", "space_group": "P-4m2", "property": "plasma frequency and Fermi velocity", "method": {"name": "r²SCAN", "program": "The DFT code and BoltzTraP2 26.3.1", "known_error": "In our tests on 28 metals, its plasma frequencies missed the measured ones by 13% in the median and were mostly too high, most of all in the magnets Fe and FeSn, at 1.7 and 2.6 times the measured."}, "notes": ["BoltzTraP2 interpolated the bands from 654 irreducible k-points. The sums over the Fermi surface are at 300 K, without spin–orbit coupling. The plasma frequency is Drude's, unscreened. All electrons are taken to have one mean free path λ, which isn't calculated. Correlations that make electrons heavier are left out."], "structure": {"cell": {"a": 4.484, "c": 10.405}, "sites": [["Sr", "2g", 0, 0.5, 0.2461], ["Pd", "1a", 0, 0, 0], ["Au", "1b", 0.5, 0.5, 0], ["Au", "2g", 0, 0.5, 0.632], ["Al", "1c", 0.5, 0.5, 0.5], ["Al", "1d", 0, 0, 0.5], ["Al", "2g", 0, 0.5, 0.8826]], "relaxed_in": "r²SCAN", "starting_structure": "a calculated one from the Alexandria database"}, "values": {"plasma_frequency_eV": 4.72, "rms_fermi_velocity_1e5_m_per_s": 6.34, "resistivity_times_mean_free_path_1e-16_ohm_m2": 14.6, "lowest_plasma_frequency_eV": 3.57, "highest_plasma_frequency_eV": 5.2, "resistivity_times_mean_free_path_along_best_axis_1e-16_ohm_m2": 11.9, "resistivity_times_mean_free_path_along_worst_axis_1e-16_ohm_m2": 27.0}, "ground_state": {"method": "r²SCAN", "program": "dft", "energy_above_hull_meV_per_atom": 16, "magnetic_order": "none"}, "notes_on_the_results": {"notes": ["The plasma frequency is 5.20 eV in the ab plane and 3.57 along c, with a root mean square of 4.72. On their own k-mesh, these sums have 0.44 states per eV and atom at the Fermi level.", "The resistivity times λ is 11.9 × 10⁻¹⁶ Ω m² in the ab plane and 27.0 along c, with a harmonic mean of 14.6."]}, "run_times": {"this_property": ["r²SCAN single point with band energies (10 atoms, 216 k-points, bands at 50 k-points): 28 s on 4 vCPUs (AMD EPYC).", "r²SCAN single point with band energies, 6 runs (10 atoms, 216 k-points): from 11 s (bands at 105 k-points) to 38 s (bands at 320 k-points) on 16 vCPUs (AMD EPYC), summing to 2.6 min.", "BoltzTraP2, band interpolation and Boltzmann transport, 4 runs (10 atoms, 8 bands): from 6 s (50 irreducible k-points) to 9 s (252 irreducible k-points) on 4 vCPUs (Intel Xeon), summing to 30 s.", "Together these used 45 vCPU-minutes."]}}